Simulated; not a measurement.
{"formula": "ScNi15Zn4", "space_group": "P4/mmm", "property": "plasma frequency and Fermi velocity", "method": {"name": "r²SCAN", "program": "The DFT code and BoltzTraP2 26.3.1", "known_error": "In our tests on 28 metals, its plasma frequencies missed the measured ones by 13% in the median and were mostly too high, most of all in the magnets Fe and FeSn, at 1.7 and 2.6 times the measured."}, "notes": ["BoltzTraP2 interpolated the bands from 1512 irreducible k-points. The sums over the Fermi surface are at 300 K, without spin–orbit coupling. The plasma frequency is Drude's, unscreened. All electrons are taken to have one mean free path λ, which isn't calculated. Correlations that make electrons heavier are left out.", "These are the figures of the magnetic order that is given, and can change much with that order.", "The remaining notes are on the crystal's structure and ground state.", "r²SCAN can give a metal moments that are too large, or that the real one lacks, and can choose the wrong order."], "values": {"plasma_frequency_eV": 3.78, "rms_fermi_velocity_1e5_m_per_s": 3.11, "resistivity_times_mean_free_path_1e-16_ohm_m2": 12.9, "lowest_plasma_frequency_eV": 2.73, "highest_plasma_frequency_eV": 4.21, "resistivity_times_mean_free_path_along_best_axis_1e-16_ohm_m2": 10.3, "resistivity_times_mean_free_path_along_worst_axis_1e-16_ohm_m2": 26.1, "spin_polarisation_of_current_percent": 24}, "structure": {"cell": {"a": 3.573, "c": 17.69}, "sites": [["Sc", "1a", 0, 0, 0], ["Ni", "1c", 0.5, 0.5, 0], ["Ni", "2e", 0, 0.5, 0.5], ["Ni", "2h", 0.5, 0.5, 0.2047], ["Ni", "2h", 0.5, 0.5, 0.402], ["Ni", "4i", 0, 0.5, 0.1078], ["Ni", "4i", 0, 0.5, 0.3036], ["Zn", "2g", 0, 0, 0.2061], ["Zn", "2g", 0, 0, 0.4018]], "relaxed_in": "r²SCAN", "starting_structure": "a calculated one from the Alexandria database"}, "ground_state": {"method": "r²SCAN", "program": "dft", "energy_above_hull_meV_per_atom": 36, "magnetic_order": "ferromagnetic"}, "notes_on_the_results": {"notes": ["The plasma frequency is 4.21 eV in the ab plane and 2.73 along c, with a root mean square of 3.78.", "The resistivity times λ is 10.3 × 10⁻¹⁶ Ω m² in the ab plane and 26.1 along c, with a harmonic mean of 12.9.", "The mean plasma frequency is 2.98 eV for the majority spin and 2.33 eV for the minority spin, which add in squares. In these sums the two spins have 0.12 and 0.52 states per eV and atom, with root-mean-square velocities of 5.74 and 2.12 × 10⁵ m/s. With one relaxation time, the current's spin polarisation is 24%, in favour of the majority spin."]}, "run_times": {"this_property": ["r²SCAN single point with band energies, 22 runs (20 atoms, 968 k-points, spin-polarised): from 61 s (bands at 216 k-points) to 3.4 min (bands at 108 k-points) on 16 vCPUs, summing to 49 min.", "BoltzTraP2, band interpolation and Boltzmann transport, 5 runs (20 atoms, 38 bands): from 11 s (255 irreducible k-points) to 33 s (1,512 irreducible k-points) on 4 vCPUs (AMD EPYC), summing to 88 s.", "Together these used 13 vCPU-hours."]}}